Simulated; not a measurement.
{"formula": "Hf4NbSn3", "space_group": "I4/mcm", "property": "optical response and colour of a metal", "method": {"name": "r²SCAN", "program": "dft", "known_error": "In our tests on 21 metals, its reflectance near 633 nm missed the measured one by 4 percentage points in the median, but by 19 to 28 in copper, TiN and AuAl₂, and in an earlier test by 38 in VN."}, "notes": ["The spectrum is that of independent particles, without local fields or spin–orbit coupling. The free electrons' damping isn't calculated, but taken as 0.1 eV. The transitions between bands are smeared by 0.1 eV, and their lifetimes, which would smooth peaks and dips, are left out.", "A reflectance is a flat surface's at normal incidence, and the colour is that of its mirror reflection in daylight. They and ε are means over polarisations. The film is free-standing and has that mean ε, and the sunlight is AM1.5G. The sphere is far smaller than the wavelength, and a value for a range is a mean over photon energy. The dip is the lowest clear local minimum from 390 to 750 nm, and its place is only rough.", "The lowest plasmon is taken as the first energy at which ε₁ rises through zero with an ε₂ under 2, or under 5 if that zero is sharp. The strongest peak of energy loss can lie far higher. Over 8 eV ε₁ often grazes zero, so the plasmon can be many eV wide, and another zero could have counted. Its energy hasn't been tested against measurement."], "values": {"unscreened_plasma_energy_of_free_electrons_eV": 2.61, "least_unscreened_plasma_energy_over_polarisations_eV": 1.95, "polarisation_of_plasmon_and_onset": "along c", "lowest_plasmon_eV": 17.35, "interband_onset_eV": null, "reflectance_percent": {"450 nm": 46, "550 nm": 42, "633 nm": 44, "650 nm": 44}, "permittivity_at_633_nm": {"ε1": 5.5, "ε2": 15}, "dip_in_reflectance": {"wavelength_nm": 560, "reflectance_percent": 42}, "interband_ε2": {"0.5 eV": 51, "0.75 eV": 41, "1 eV": 28, "1.25 eV": 23, "1.5 eV": 19, "2 eV": 15, "3 eV": 16, "5 eV": 10}, "colour_CIELAB": {"L*": 72, "a*": 1, "b*": -3, "C*": 3}, "sunlight_absorbed_by_an_opaque_piece_percent": 49, "daylight_through_a_10_nm_film_percent": 29, "width_of_hyperbolic_range_eV": 0.0, "absorption_of_a_small_sphere_in_water_um2_per_um3": {"400 to 700 nm": 12, "700 to 1350 nm": 6.4}, "mean_interband_ε2_from_800_to_2500_nm": 31}, "structure": {"cell": {"a": 11.036, "c": 5.564}, "sites": [["Hf", "16k", 0.077, 0.2253, 0], ["Nb", "4b", 0, 0.5, 0.25], ["Sn", "4a", 0, 0, 0.25], ["Sn", "8h", 0.1627, 0.6627, 0]], "relaxed_in": "r²SCAN", "starting_structure": "a calculated one from the Alexandria database"}, "ground_state": {"method": "r²SCAN", "program": "dft", "energy_above_hull_meV_per_atom": 12, "magnetic_order": "none"}, "notes_on_the_results": {"notes": ["The free electrons' plasma energy is 2.61 eV (1.9 across c and 3.6 along c). The plasmon is given for light polarised along c, where the crystal conducts best. That polarisation's ε₁ first rises through zero at 1.70 eV, but with an ε₂ of 15 that is too damped to count as a plasmon. The lowest zero that is sharp, or has little loss, is the plasmon at 17.35 eV.", "Up to 8 eV, the mean ε₂ of the transitions between bands has a local peak of 18 at 2.6 eV. For light polarised along c, the ε₂ of the transitions between bands is already over 1 at 0.3 eV, the lowest energy that is looked at, so no onset is given. A clear window, in which it stays under 1 just above the plasmon, is looked for only where the plasmon lies under 5 eV.", "At 633 nm, depending on the polarisation, it reflects 43% across c and 46% along c, a contrast of 2 points by the unrounded values.", "The absorption of a small sphere of it in water has no strong, clear peak between 0.5 and 5 eV, but rises to 46 μm² per μm³ by 5 eV. The sphere's plasmon needs ε₁ near −3.5 and a small ε₂.", "From 4.61 eV to 6.05 eV, ε₁ is negative for one polarisation and positive for another, and that is the widest of several such stretches. But to count as hyperbolic it has to be larger in size than ε₂ in both, and no such range is 0.05 eV wide. Within that stretch it comes nearest at 5.32 eV, where ε is 1.0 + 10i across c and −0.95 + 9.5i along c."]}, "run_times": {"this_property": ["r²SCAN single point with independent-particle optics (16 atoms, 180 k-points, 90-point k-mesh for the optics, 307 bands, k·p interpolation between the k-points): 5.0 min on 4 vCPUs (Intel Xeon)."]}}